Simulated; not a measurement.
{"formula": "Zr2Ni", "space_group": "I4/mcm", "property": "sound speeds, the Debye temperature, and rough estimates of the thermal conductivity", "method": {"name": "Christoffel's equation for sound, starting from the crystal as relaxed in revPBE+D3", "program": "dft", "run_in": "revPBE+D3", "by_quantity": ["Debye temperature, longitudinal speed of sound, transverse speed of sound: revPBE+D3, from the elastic constants"], "in_general": "The elastic constants, from strained cells in the ground state's own method, give the speeds and the Debye temperature. Cahill's model gives the conductivity of a glass, and Slack's formula a rough one for the crystal, with no scattering calculated and the anharmonicity guessed from Poisson's ratio. In our test on 51 measured crystals, with r²SCAN's elastic constants, Slack's was typically off by a factor of 2.6, either way. The ground state's own program gives the stresses. Our own scripts fit the elastic constants to them, and apply the published formulas."}, "values": {"longitudinal_sound_speed_of_a_polycrystal_in_km/s": 4.66, "shear_sound_speed_of_a_polycrystal_in_km/s": 1.87, "Debye_mean_of_the_sound_speeds_in_km/s": 2.08, "highest_sound_speed_in_any_direction_in_km/s": 4.87, "lowest_sound_speed_in_any_direction_in_km/s": 1.22, "acoustic_impedance_of_a_polycrystal_in_MRayl": 35.6, "Debye_temperature_from_the_elastic_constants_in_K": 239, "least_lattice_thermal_conductivity_at_300_K_by_Cahill's_model_in_W/(m_K)": 0.64, "lattice_thermal_conductivity_at_300_K_by_Slack's_formula_in_W/(m_K)": null}, "structure": {"cell": {"a": 6.402, "c": 5.108}, "sites": [["Zr", "8h", 0.1616, 0.6616, 0], ["Ni", "4a", 0, 0, 0.25]], "relaxed_in": "revPBE+D3", "starting_structure": "a measured one from the Crystallography Open Database"}, "notes_on_the_results": {"notes": ["Sound, from the elastic constants by the DFT code's revPBE+D3: in a polycrystal 4.66 km/s lengthwise and 1.87 in shear, from a bulk modulus of 130 GPa, a shear modulus of 26.8 GPa and a density of 7.65 g/cm³. Its acoustic impedance is 35.6 MRayl.", "The three waves' speeds in km/s are 4.87, 2.02 and 1.22 along a; 4.87, 2.02 and 2.02 along c. Over all directions they range from 1.22 to 4.87.", "Debye temperature: 239 K, from a mean speed of 2.08 km/s, which is over the single crystal's directions and weights the slowest waves most.", "Cahill's model gives 0.64 W/(m K) at 300 K for the conductivity that its lattice would have as a glass, which is roughly the least that it could have.", "In revPBE+D3 it is a metal, whose electrons carry and scatter heat, so Slack's estimate is left out."]}, "run_times": {"this_calculation": ["revPBE+D3 relaxation in a fixed cell for the elastic constants, 4 runs (6 atoms, 13×13×13 k-mesh): from 29 s to 51 s (both of those: 4 steps) on 16 vCPUs, summing to 2.6 min."]}}